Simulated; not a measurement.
{"formula": "ScNbS4", "space_group": "C2/m", "property": "Bader charges", "method": {"name": "r²SCAN+rVV10, with Bader's analysis of the density", "program": "our DFT code", "known_error": "In our tests on over 100 crystals, our DFT code's and VASP's mean charges of an element differed by 0.01 e in the median, and by about 0.3 e at most, in perchlorates, where our DFT code's match a calculation with all the electrons."}, "notes": ["Sites are numbered by element in the order of the structure's list, and are given only where an element's atoms differ by 0.05 e or more.", "A Bader charge is not an oxidation state: in a salt it's usually smaller, and in an alloy it also counts how the atoms share the space.", "Our own script averages the atoms' charges, and gives any maximum of the density on a bond between two like atoms of a non-metal or metalloid to those atoms.", "Electrons between the atoms, as in an electride, count as an atom's unless the density has a maximum there."], "caution": "The crystal's structure or ground state is in some doubt; see the notes after the results.", "structure": {"cell": {"a": 13.067, "b": 3.547, "c": 6.202, "beta": 118.35}, "sites": [["Sc", "2a", 0, 0, 0], ["Nb", "2d", 0, 0.5, 0.5], ["S", "4i", 0.1253, 0, 0.7814], ["S", "4i", 0.3767, 0, 0.6943]], "relaxed_in": "r²SCAN+rVV10", "starting_structure": "a calculated one from the Alexandria database"}, "values": {"mean_charges_e": {"Sc": 1.83, "Nb": 2.07, "S": -0.97}, "charges_of_unlike_sites_e": {"S1": -0.94, "S2": -1.01}, "mean_basin_volumes_Å3": {"Sc": 9.8, "Nb": 11.8, "S": 26.2}}, "ground_state": {"method": "r²SCAN+rVV10", "program": "our DFT code", "energy_above_hull_meV_per_atom": 78, "magnetic_order": "none"}, "notes_on_the_results": {"notes": ["The remaining notes are on the crystal's structure and ground state.", "The ground state's bands, in r²SCAN+rVV10, touch or overlap only slightly, and that functional can close a real gap."]}, "run_times": {"this_property": ["Our DFT code, r²SCAN+rVV10 single point with Bader charges (6 atoms, 768 k-points): 10 s on 16 vCPUs (AMD EPYC)."]}}